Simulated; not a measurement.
{"formula": "CaCuF6", "space_group": "R-3m", "property": "optical response and colour of a metal", "method": {"name": "r²SCAN", "program": "dft", "known_error": "In our tests on 21 metals, its reflectance near 633 nm missed the measured one by 4 percentage points in the median, but by 19 to 28 in copper, TiN and AuAl₂, and in an earlier test by 38 in VN."}, "notes": ["The spectrum is that of independent particles, without local fields or spin–orbit coupling. The free electrons' damping isn't calculated, but taken as 0.1 eV. The transitions between bands are smeared by 0.1 eV, and their lifetimes, which would smooth peaks and dips, are left out.", "A reflectance is a flat surface's at normal incidence, and the colour is that of its mirror reflection in daylight. They and ε are means over polarisations. The film is free-standing and has that mean ε, and the sunlight is AM1.5G. The sphere is far smaller than the wavelength, and a value for a range is a mean over photon energy.", "These are the figures of the magnetic order that is given, and can change much with that order. The plasma energy and colour can be far off if the moments are false.", "The lowest plasmon is taken as the first energy at which ε₁ rises through zero with an ε₂ under 2, or under 5 if that zero is sharp. The strongest peak of energy loss can lie far higher.", "The remaining notes are on the crystal's structure and ground state.", "Without a U, r²SCAN can turn an insulating oxide or halide with moments into a metal.", "r²SCAN can give a metal moments that are too large, or that the real one lacks, and can choose the wrong order."], "caution": "The crystal's structure or ground state is in some doubt; see the notes after the results.", "structure": {"cell": {"a": 7.038, "c": 6.371}, "sites": [["Ca", "3a", 0, 0, 0], ["Cu", "3b", 0, 0, 0.5], ["F", "18h", 0.117, 0.883, 0.677]], "relaxed_in": "r²SCAN", "starting_structure": "a calculated one from the Alexandria database"}, "values": {"unscreened_plasma_energy_of_free_electrons_eV": 2.0, "least_unscreened_plasma_energy_over_polarisations_eV": 1.69, "polarisation_of_plasmon_and_onset": "along c", "lowest_plasmon_eV": 1.2, "interband_onset_eV": null, "width_of_clear_window_above_plasmon_eV": 0.14, "reflectance_percent": {"450 nm": 25, "550 nm": 22, "633 nm": 15, "650 nm": 15}, "permittivity_at_633_nm": {"ε1": 3.9, "ε2": 2.4}, "interband_ε2": {"0.5 eV": 13, "0.75 eV": 0.63, "1 eV": 0.14, "1.25 eV": 0.56, "1.5 eV": 1.0, "2 eV": 2.3, "3 eV": 3.4, "5 eV": 1.3}, "colour_CIELAB": {"L*": 53, "a*": -9, "b*": -7, "C*": 11}, "sunlight_absorbed_by_an_opaque_piece_percent": 75, "daylight_through_a_10_nm_film_percent": 66, "width_of_hyperbolic_range_eV": 0.11, "absorption_of_a_small_sphere_in_water_um2_per_um3": {"400 to 700 nm": 21, "700 to 1350 nm": 8.8}, "mean_interband_ε2_from_800_to_2500_nm": 1.7}, "ground_state": {"method": "r²SCAN", "program": "dft", "energy_above_hull_meV_per_atom": 68, "magnetic_order": "ferromagnetic", "kind_of_order_is_decided_in_this_method": false}, "notes_on_the_results": {"notes": ["The free electrons' plasma energy is 2.00 eV (1.7 across c and 2.5 along c). The plasmon is given for light polarised along c, where the crystal conducts best. With the transitions between bands, the lowest plasmon lies at 1.20 eV, where that polarisation's ε₁ rises through zero and ε₂, with the free electrons' part, is 0.91. By axis, the lowest plasmons are: 0.98 eV across c and 1.20 eV along c.", "Up to 8 eV, the mean ε₂ of the transitions between bands has local peaks of 5.4 at 2.5 eV and 2.8 at 4.4 eV. For light polarised along c, the ε₂ of the transitions between bands is already over 1 at 0.3 eV, the lowest energy that is looked at, so no onset is given. But it falls under 1 higher up. Counting only energies below 5 eV, it stays there longest from 0.75 eV, and that stretch ends at 1.34 eV. It stays under 1 from the plasmon up to 1.34 eV, which is a clear window of 0.14 eV.", "At 633 nm, depending on the polarisation, it reflects 14% across c and 17% along c, a contrast of 3 points.", "Between 0.5 and 5 eV, a small sphere of it in water absorbs with its most prominent peak at 0.80 eV, where its cross-section for each volume is 77 μm² per μm³ and ε is −3.4 + 0.71i for the polarisation that absorbs most. The sphere's plasmon needs ε₁ near −3.5 and a small ε₂.", "From 1.03 eV to 1.14 eV the crystal is hyperbolic: ε₁ is negative for one polarisation and positive for another, and in both larger in size than ε₂. The loss matters least at 1.10 eV, where ε is 1.1 + 0.55i across c and −1.6 + 0.75i along c. Its lower end is set by the positive ε₁, and just beyond it ε is 0.40 + 0.47i across c. Its upper end is set by the negative ε₁, and just beyond it ε is −0.78 + 0.82i along c.", "The remaining notes are on the crystal's structure and ground state.", "Another structure of this formula, one from Alexandria in space group P-1, lies 8 meV per atom below the crystal.", "The magnetic order is undecided, since the lowest states are too close to rank with confidence.", "The Cu ions lie on a symmetry axis and, by a rough count from the net moment, may have their d level partly filled, and no run started from a Jahn–Teller distortion that alternates from ion to ion. So r²SCAN could have missed a gap that needs such a distortion, or an order of the orbitals or charges."]}, "run_times": {"this_property": ["r²SCAN single point with independent-particle optics (8 atoms, 1,152 k-points, 73 bands, k·p interpolation between the k-points, spin-polarised): 29 s on 16 vCPUs (AMD EPYC)."]}}